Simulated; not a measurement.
{"formula": "BaMgCdAs2", "space_group": "P3m1", "property": "Bader charges", "method": {"name": "r²SCAN+rVV10, with Bader's analysis of the density", "program": "our DFT code", "known_error": "In our tests on over 100 crystals, our DFT code's and VASP's mean charges of an element differed by 0.01 e in the median, and by about 0.3 e at most, in perchlorates, where our DFT code's match a calculation with all the electrons."}, "notes": ["Sites are numbered by element in the order of the structure's list, and are given only where an element's atoms differ by 0.05 e or more.", "A Bader charge is not an oxidation state: in a salt it's usually smaller, and in an alloy it also counts how the atoms share the space.", "Our own script averages the atoms' charges, and gives any maximum of the density on a bond between two like atoms of a non-metal or metalloid to those atoms."], "caution": "The crystal's structure or ground state is in some doubt; see the notes after the results.", "structure": {"cell": {"a": 4.493, "c": 7.704}, "sites": [["Ba", "1a", 0, 0, 0], ["Mg", "1b", "1/3", "2/3", 0.3801], ["Cd", "1c", "2/3", "1/3", 0.6287], ["As", "1b", "1/3", "2/3", 0.7352], ["As", "1c", "2/3", "1/3", 0.2713]], "relaxed_in": "r²SCAN+rVV10", "starting_structure": "a calculated one from the Open Quantum Materials Database"}, "values": {"mean_charges_e": {"Ba": 1.33, "Mg": 1.59, "Cd": 0.39, "As": -1.66}, "charges_of_unlike_sites_e": {"As1": -1.36, "As2": -1.95}, "mean_basin_volumes_Å3": {"Ba": 27.6, "Mg": 7.3, "Cd": 23.2, "As": 38.3}}, "ground_state": {"method": "r²SCAN+rVV10", "program": "our DFT code", "energy_above_hull_meV_per_atom": 0, "magnetic_order": "none"}, "notes_on_the_results": {"notes": ["The remaining notes are on the crystal's structure and ground state.", "At its size, the gap in r²SCAN+rVV10 is typically 20 to 40% too narrow, by our tests, and can be under half the real one."]}, "run_times": {"this_property": ["Our DFT code, r²SCAN+rVV10 single point with Bader charges (5 atoms, 375 k-points): 21 s on 4 vCPUs (Intel Xeon)."]}}